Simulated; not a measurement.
{"formula": "CaCrSi2O6", "space_group": "Pbca", "property": "relaxed structure and formation energy", "method": {"name": "r²SCAN+U (U = 1 eV on Cr)", "program": "dft", "known_error": "On oxides and halides with a U in our tests, it missed measured formation enthalpies by 0.03 eV per atom and volumes by 1% on average. Its competing phases and elements may have used any of our builds. Put on one zero, their energies agreed within 0.13 meV per atom in nine of ten, but about one magnetic run in fifty ended in another state."}, "notes": ["The hull is built from a list of measured and predicted phases of these elements, in the same method. Most of those were relaxed by a learned potential and then loosely by DFT, which in a few left the potential's cell as it was.", "The energies of the metals with a U, and of O₂, F₂ and Cl₂, each have a shift that is fitted to measured formation enthalpies.", "A label such as Si1 counts that element's sites, in the structure's order.", "The formation energy is relative to fcc Ca, Cr's fitted energy, diamond Si and O₂'s fitted energy.", "In our tests on oxides, the gap in r²SCAN with a U missed measured ones by 0.5 eV on average, and was about as often too wide as too narrow.", "r²SCAN+U can choose the wrong magnetic order, or give one to a crystal that really has none."], "caution": "Some of these results are doubtful; see the notes after them.", "structure": {"cell": {"a": 5.421, "b": 19.037, "c": 9.592}, "sites": [["Ca", "8c", 0.1138, 0.1238, 0.1468], ["Cr", "8c", 0.1219, 0.1257, 0.527], ["Si", "8c", 0.0767, 0.7225, 0.6705], ["Si", "8c", 0.2603, 0.0186, 0.8369], ["O", "8c", 0.0211, 0.5361, 0.7213], ["O", "8c", 0.0564, 0.6941, 0.1708], ["O", "8c", 0.0723, 0.6851, 0.5211], ["O", "8c", 0.1436, 0.1915, 0.7232], ["O", "8c", 0.1857, 0.5674, 0.9688], ["O", "8c", 0.2622, 0.566, 0.3607]], "relaxed_in": "r²SCAN+U (U = 1 eV on Cr)", "before_relaxation": {"source": "a calculated one from the Materials Project", "space_group": "Pbca", "cell": {"a": 5.461, "b": 19.286, "c": 9.701}, "sites": [["Ca", "8c", 0.1178, 0.1237, 0.1464], ["Cr", "8c", 0.126, 0.1252, 0.5249], ["Si", "8c", 0.0648, 0.7248, 0.6676], ["Si", "8c", 0.2465, 0.0223, 0.8347], ["O", "8c", 0.0395, 0.5421, 0.7163], ["O", "8c", 0.0452, 0.6915, 0.1638], ["O", "8c", 0.0677, 0.6857, 0.5206], ["O", "8c", 0.1604, 0.1956, 0.7286], ["O", "8c", 0.1874, 0.5689, 0.9673], ["O", "8c", 0.2486, 0.5623, 0.3551]]}}, "values": {"formation_energy_eV_per_atom": -2.934, "energy_above_hull_meV_per_atom": 101, "band_gap_eV": 2.6, "gap_is_direct": true, "least_direct_gap_eV": 2.6, "density_g_per_cm3": 3.28, "volume_Å3_per_atom": 12.37, "magnetic_order": "antiferromagnetic", "kind_of_order_is_decided_in_this_method": false, "net_moment_μB_per_formula_unit": 0.0, "dimensions_of_bonding": 3, "is_polar": false, "nearest_neighbours_Å": {"Si–O": 1.59, "Cr–O": 2.0, "Ca–O": 2.23}, "neighbours": {"Ca": "6 O at 2.23 to 2.42 Å [CaO₆ octahedron, angles 75 to 107°; 1 more O at 3.17 Å]", "Cr": "5 O at 2.00 to 2.50 Å", "Si1 and Si2": "4 O at 1.59 to 1.70 Å [SiO₄ tetrahedron, angles 97 to 118°]", "O1": "2 Si at 1.66 Å (147° apart)", "O2": "1 Si at 1.59 Å, 2 Ca at 2.25 and 2.39 Å and 1 Cr at 2.50 Å", "O3 and O5": "1 Si at 1.60 Å, 1 Cr at 2.00 to 2.01 Å and 1 Ca at 2.23 to 2.29 Å", "O4": "2 Si at 1.68 and 1.70 Å (134° apart) and 1 Cr at 2.26 Å", "O6": "1 Si at 1.63 Å, 1 Cr at 2.06 Å (Si–O–Cr 131°) and 2 Ca at 2.32 and 2.42 Å"}, "shortest_distances_of_other_pairs_Å": {"Cr–Si": 2.82, "Si–Si": 3.11, "Ca–Cr": 3.14, "Ca–Si": 3.34, "Ca–Ca": 3.36}, "lowest_mixture_of_other_formulas": [{"formula": "Ca3Cr2Si3O12", "space_group": "Ia-3d", "share_of_atoms": 0.667, "formation_energy_eV_per_atom": -3.149, "structure_is_from": "the Materials Project"}, {"formula": "SiO2", "space_group": "P3_221", "share_of_atoms": 0.3, "formation_energy_eV_per_atom": -3.12, "structure_is_from": "the Materials Project"}, {"formula": "Cr", "share_of_atoms": 0.033}], "energy_above_that_mixture_meV_per_atom": 101}, "notes_on_the_results": {"notes": ["DFT reaches this structure both by itself and after a learned potential has taken the relaxation's first steps. No distortion of lower symmetry was looked for, except any that an order of spins or orbitals brings, so the crystal may be unstable against one.", "The lowest orders that were compared lie within 1 meV per magnetic atom of each other, so in this method the crystal would order only below about 10 K, if at all, unless other pairs of spins couple more strongly.", "Through its 6 O, Ca shares edges with 2 Ca and 3 Cr, and corners with 6 Si. Through its 5 O, Cr shares edges with 3 Ca and 1 Si, and corners with 4 Si. Through its 4 O, Si1 shares an edge with 1 Cr, and corners with 3 Ca, 2 Cr and 2 Si (Si–O–Si 134°). Through its 4 O, Si2 shares corners with 3 Ca, 2 Cr and 2 Si (Si–O–Si 147°).", "Another structure of this formula, one from the Materials Project in space group C2/c, lies 23 meV per atom below the crystal. That structure has a formation energy of −2.957 eV per atom and 11.6 Å³ per atom, and is listed with 20 atoms in its primitive cell. On its own mesh of k-points, that structure's gap is 1.6 eV in r²SCAN+U (a full calculation may find another magnetic order, and a gap that differs by about 1 eV).", "The lowest calculated mixture of competing phases rests on the fitted energy of Cr, with which that metal's compounds are usually off by 0.1 eV for each of its atoms, and seldom by over 0.3. Alloys and other metal-rich compounds of Cr are left out in r²SCAN+U, and one of them might lower the mixture.", "The magnetic order is undecided, since the lowest states are too close to rank with confidence.", "Occupations of the d shells' natural orbitals, out of 1 for each spin, with U = 1 eV on Cr: Cr, majority 0.99 × 3, 0.95, 0.23 and minority 0.16, 0.06, 0.05 × 2, 0.03.", "The electrons with a U may settle in several states, and this is the lowest that a search found in this cell.", "The band gap is direct, at Γ."]}, "run_times": {"relaxation_and_ground_state": ["The learned potential PET-OMat, first guess at the structure, which DFT may not use (80 atoms): 23 s on 4 vCPUs (AMD EPYC).", "r²SCAN+U single point, 41 runs (spin-polarised): from 15 s (80 atoms, 6 k-points, light settings) to 4.5 min (80 atoms, 48 k-points) on 16 vCPUs, summing to 46 min.", "r²SCAN+U search for the lowest filling of the orbitals, 3 runs (80 atoms, 4 k-points, spin-polarised, light settings): 48 s to 1.9 min each on 16 vCPUs, summing to 4.1 min.", "r²SCAN+U relaxation, 2 runs (80 atoms, spin-polarised): 43 s (6 k-points, 6 steps) and 2.7 min (12 k-points, 9 steps) on 16 vCPUs (Intel Xeon).", "r²SCAN+U single point with band energies, 2 runs (80 atoms, 48 k-points, spin-polarised): 2.1 min (bands at 4 k-points) and 5.0 min (bands at 22 k-points) on 16 vCPUs (Intel Xeon).", "Together these used 16 vCPU-hours."]}}